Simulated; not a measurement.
{"formula": "La2Ir3GaGe4", "space_group": "P-4m2", "property": "electric field gradients and quadrupole couplings", "method": {"name": "r²SCAN", "program": "dft", "known_error": "These runs use's own PAW data, which differ from the ground state's."}, "notes": ["The gradients are for atoms at rest. Vzz is the tensor's principal value of largest size. A coupling is the size of eQVzz/h, for the isotope's tabulated quadrupole moment Q (Stone, IAEA, INDC(NDS)-0833, 2021). A site's number counts its element's sites in the structure's order.", "Spin–orbit coupling is left out, which can move the gradients at and beside Ir. In our tests it moved some heavy elements' by next to nothing, and Bi's in Bi₂Se₃ by over half."], "caution": "Some of these results are doubtful; see the notes after them.", "structure": {"cell": {"a": 4.342, "c": 10.156}, "sites": [["La", "2g", 0, 0.5, 0.2546], ["Ir", "1a", 0, 0, 0], ["Ir", "2g", 0, 0.5, 0.6202], ["Ga", "1b", 0.5, 0.5, 0], ["Ge", "1c", 0.5, 0.5, 0.5], ["Ge", "1d", 0, 0, 0.5], ["Ge", "2g", 0, 0.5, 0.8605]], "relaxed_in": "r²SCAN", "starting_structure": "a calculated one from the Alexandria database"}, "values": {"sites": {"La": {"Vzz_1e21_V_per_m2": -4.82, "asymmetry": 0.95, "isotope": "139La", "quadrupole_coupling_size_MHz": 24.0, "highest_NQR_line_MHz": 4.64}, "Ir1": {"Vzz_1e21_V_per_m2": -7.33, "asymmetry": 0.0, "Vzz_axis": "along c", "isotope": "191Ir", "quadrupole_coupling_size_MHz": 145, "highest_NQR_line_MHz": 72.3}, "Ir2": {"Vzz_1e21_V_per_m2": 3.75, "asymmetry": 0.58, "Vzz_axis": "at right angles to c", "isotope": "191Ir", "quadrupole_coupling_size_MHz": 74.0, "highest_NQR_line_MHz": 39.0}, "Ga": {"Vzz_1e21_V_per_m2": -5.75, "asymmetry": 0.0, "isotope": "69Ga", "quadrupole_coupling_size_MHz": 23.8, "highest_NQR_line_MHz": 11.9}, "Ge1": {"Vzz_1e21_V_per_m2": -4.7, "asymmetry": 0.0, "isotope": "73Ge", "quadrupole_coupling_size_MHz": 22.3, "highest_NQR_line_MHz": 3.71}, "Ge2": {"Vzz_1e21_V_per_m2": -3.8, "asymmetry": 0.0, "isotope": "73Ge", "quadrupole_coupling_size_MHz": 18.0, "highest_NQR_line_MHz": 3.0}, "Ge3": {"Vzz_1e21_V_per_m2": 5.71, "asymmetry": 0.19, "isotope": "73Ge", "quadrupole_coupling_size_MHz": 27.0, "highest_NQR_line_MHz": 4.49}}}, "ground_state": {"method": "r²SCAN", "program": "dft", "energy_above_hull_meV_per_atom": 79, "magnetic_order": "none"}, "notes_on_the_results": {"notes": ["By Löwdin's projections in the DFT code, Ir1's d orbitals hold 8.17 electrons, and dxy + dx²−y² − (dxz + dyz)/2 − dz² is +0.01, with z along the axis of Vzz; Ir2's d orbitals hold 8.11 electrons, and dxy + dx²−y² − (dxz + dyz)/2 − dz² is +0.04, with z along the axis of Vzz. These counts move charge from anions to cations, so they compare only between sites with like neighbours, and to about 0.03 electron. A positive imbalance makes Vzz more positive, but uneven p orbitals, which aren't counted, often outweigh it.", "The gradient at Ir1 and Ir2 is less sure than the known error says.", "At La, Ga, Ge1, Ge2 and Ge3, a coarser mesh of k-points may change the gradient by up to a quarter, or by 0.04 × 10²¹ V/m² where it is small.", "Where the asymmetry is near 1, Vzz's sign and axis say little."]}, "run_times": {"this_property": ["r²SCAN single point with electric field gradients (10 atoms, 2,048 k-points): 2.6 min on 4 vCPUs (Intel Xeon).", "r²SCAN single point with electric field gradients on a coarser k-mesh as a check (10 atoms, 968 k-points): 94 s on 4 vCPUs (Intel Xeon).", "r²SCAN single point (10 atoms, 486 k-points): 48 s on 4 vCPUs (AMD EPYC).", "Together these used 20 vCPU-minutes."]}}